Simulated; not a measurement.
{"what": "Modifying a surface, as before an etch: added I, on bare Rh(111)", "coverage": "3 I atoms in the cell, which is 4.0 per nm², or 1/4 for each (1×1) cell of the unreconstructed face", "series": "The coverage changes, through 1, 3, 4, 6 and 9 in the cell.", "method": "Plane-wave PAW DFT in our DFT code, with a smooth cutoff centred on 570 eV, a shifted 4×4 mesh, a dipole correction, and Gaussian smearing of 0.2 eV, extrapolated to zero. Slabs and gases were relaxed in r²SCAN+rVV10. RPBE and rev-vdW-DF2 are single points on the r²SCAN+rVV10 structures and lattice, and of those only rev-vdW-DF2 has dispersion. The cell keeps the untreated lattice, so a modified layer can be strained. Energies have no zero-point, thermal or spin–orbit terms, and none is a barrier. Each slab's energy had a search for lower electronic states, spin-polarised ones included. Each gas is the lowest of a few shapes, in each functional's own lowest spin, which needn't be the measured ground state.", "starting_surface": "Rh₆₀, over 74.6 Å². The slab was cut from the bulk crystal, with 5 atomic layers. The lowest 2 are held at the bulk's places.", "search": "Basin hopping with short anneals, on the learned potentials PET-MAD-XS and PET-MAD-S (1.6), which have no spin, tried 9,969 structures, with the added atoms on the surface, in its bonds and beneath it. The lowest structures with other added elements were also tried here, first on a learned potential. The surface's own atoms could move, but none was added or lost. A structure didn't count if a molecule had come off, if two like added atoms had bonded, if one lay among the held atoms, or if it stood over 6 Å above the starting top. DFT calculated 14 of them and relaxed 4, with PET-MAD-S choosing the optimiser's steps. The lowest in this cell needn't be the real surface's form, nor one that it can reach.", "known_errors": "This kind's check against measurements passed for structures, and missed for energies and levels. In r²SCAN+rVV10, 25 bond lengths of adatoms on metals, Si and Ge were off by a mean 1.3% (0.03 Å), and the commonest site was right in all 30 layers, though for I on Ni(100) the lowest structure was a rebuilt one, and not the measured overlayer. It overbound H, O, Cl and I on metals by a mean 12% of the bond to the free atom (0.41 eV in 14 cases, against a mark of 8%), and by 28% in the four with a halogen. On those 14, rev-vdW-DF2 erred by 12% and RPBE by 5%. They take the lowest calculated coverage, which can be below the measured one. In r²SCAN+rVV10, eight changes of a work function, ionisation energy or electron affinity were off by a mean 38% (0.51 eV, against a mark of 25%), and 11 of 12 measured signs were right. The largest error was 87% (2.6 eV), for O on diamond, where the search found a rebuilt layer that the real surface needn't have. Against nine measured enthalpies of reactions among main-group gases, the bare electronic energies were off by a mean 2% (0.16 eV) in r²SCAN+rVV10, 8% in RPBE, 5% in rev-vdW-DF2 and 2% in HSE06. Against four of tungsten's fluorides, which also lack spin–orbit coupling, r²SCAN+rVV10 overbound by a mean 7% (0.9 eV). Removal energies haven't been checked against measurements, and aren't etch rates. They can jump by several eV between coverages, with how well the hole heals. Of about 1,600 whose remaining atoms another calculation also reached, a fifth were over 10% lower with the rest in its lowest known form. RPBE's removal energies can be far below the others'. In one test each on Si, TiN and HfO₂, relaxing the slabs in RPBE at its own volume raised them by 1, 5 and 19% (up to 0.65 eV), which closed under a fifth of that difference. A second search, twice as hard and from another seed, ended over 0.05 eV a cell above or below the first in 3 of 78 plain overlayers, and in 33 of 76 rebuilt layers. Those 33 differed by a median 3% of the mean reaction energy (0.04 eV), and four by over 10%. On the same structures and one k-point, VASP differed from our DFT code by a mean 0.7% in both 173 reaction energies (0.01 eV) and 100 removal energies (0.03 eV).", "doubts": ["Some of these results are doubtful; see the notes after them."], "lowest_structure_in_r²SCAN+rVV10": "The added atoms lie on the surface, and break none of its back bonds.", "reaction_energies_eV (negative is downhill)": [{"reaction": "1/2 I₂(g) → I(surface)", "mean_from_the_starting_surface": {"r²SCAN+rVV10": -2.48, "RPBE": -1.54, "rev-vdW-DF2": -2.2}, "methods_on_its_sign": "they agree", "mean_from_1_to_3_in_the_cell": {"r²SCAN+rVV10": -2.46, "RPBE": -1.5, "rev-vdW-DF2": -2.17}}, {"reaction": "I(g) → I(surface)", "mean_from_the_starting_surface": {"r²SCAN+rVV10": -3.53, "RPBE": -2.53, "rev-vdW-DF2": -3.32}, "methods_on_its_sign": "they agree"}, {"reaction": "HI(g) → I(surface) + 1/2 H₂(g)", "mean_from_the_starting_surface": {"r²SCAN+rVV10": -2.43, "RPBE": -1.5, "rev-vdW-DF2": -2.19}, "methods_on_its_sign": "they agree"}], "taking_off_an_atom": {"about": "The energy to take one atom of the surface into the gas, alone or with ligands from within 5 Å. PET-MAD-S ranked up to 12 unlike atoms that have enough within that reach, mostly with only their own and the nearest others, and DFT relaxed what the easiest of those left behind. That had no further search, so each value is an upper bound on its reaction's energy in this cell. A lone atom was taken from a modified site. Bonds and moves are net changes, since a like atom can drop into the hole. Only these products were tried.", "from_this_surface": [{"leaves_as": "Rh(g)", "its_unpaired_electrons_in_r²SCAN+rVV10": 3, "energy_eV": {"r²SCAN+rVV10": 6.96, "RPBE": 5.94, "rev-vdW-DF2": 7.16}, "methods_on_the_sign": "they agree", "bonds_cut": {"Rh–Rh": 9, "Rh–I": 1}, "atoms_tried": 1, "largest_move_of_the_rest_Å": 1.38, "doubts": ["Some of these results are doubtful; see the notes after them."], "notes_on_the_results": {"doubts": ["It's magnetic in r²SCAN+rVV10 (5.9 μB over all atoms) but hardly or not at all in RPBE, so that may be r²SCAN's known excess of magnetism."]}}, {"leaves_as": "RhI₃(g)", "its_unpaired_electrons_in_r²SCAN+rVV10": 0, "energy_eV": {"r²SCAN+rVV10": 9.82, "RPBE": 6.38, "rev-vdW-DF2": 8.97}, "methods_on_the_sign": "they agree", "bonds_cut": {"Rh–Rh": 9, "Rh–I": 8}, "its_ligands": "It had 1 of its 3 ligands, and took 2 from other atoms.", "atoms_tried": 2, "largest_move_of_the_rest_Å": 0.06, "doubts": ["Some of these results are doubtful; see the notes after them."], "notes_on_the_results": {"doubts": ["It's magnetic in r²SCAN+rVV10 (10.7 μB over all atoms) but hardly or not at all in RPBE, so that may be r²SCAN's known excess of magnetism.", "In r²SCAN+rVV10 the program warned of: unconfirmed state.", "In RPBE the program warned of: unconfirmed state.", "In rev-vdW-DF2 the program warned of: unconfirmed state."]}}], "from_the_starting_surface": [{"leaves_as": "Rh(g)", "its_unpaired_electrons_in_r²SCAN+rVV10": 3, "energy_eV": {"r²SCAN+rVV10": 7.18, "RPBE": 6.11, "rev-vdW-DF2": 7.41}, "methods_on_the_sign": "they agree", "bonds_cut": {"Rh–Rh": 9}, "atoms_tried": 1, "largest_move_of_the_rest_Å": 0.04, "doubts": ["Some of these results are doubtful; see the notes after them."], "notes_on_the_results": {"doubts": ["It's magnetic in r²SCAN+rVV10 (10.7 μB over all atoms) but hardly or not at all in RPBE, so that may be r²SCAN's known excess of magnetism.", "In r²SCAN+rVV10 the program warned of: unconfirmed state.", "In RPBE the program warned of: unconfirmed state.", "In rev-vdW-DF2 the program warned of: unconfirmed state."]}}]}, "the_modified_layer": {"about": "All in r²SCAN+rVV10, as means over each group. For the surface's own atoms, two numbers are the values before and after the modification. Bonds are judged by distance. A back bond joins two of the starting surface's atoms, other than H and terminal groups, and counts as broken once it's 25% longer or another atom has gone into it. ICOHP (more negative for a stronger covalent bond, and not a bond energy) and the bond order ICOBI come from our DFT code's own, still provisional projection, and compare only between bonds of the same elements. Bader's charges are left out where their basins are in doubt. Löwdin's depend on the projection, and show only trends.", "added_atoms": [{"atoms": "3 I, bonded to 3 Rh, in an fcc hollow", "height_over_those_Å": 2.16, "Bader_charge_e": -0.11, "Löwdin_charge_e": 0.01, "I–Rh": {"length_Å": 2.676, "ICOHP_eV": -1.79, "ICOBI": 0.31}}], "lowest_and_highest_added_atom_over_the_starting_top_Å": [2.19, 2.19], "mean_distance_to_the_nearest_like_added_atom_Å": {"I": 5.36}, "the_surface's_atoms": [{"atoms": "9 Rh, bonded to 1 I of the added atoms", "rise_Å": 0.02, "Bader_charge_e": [-0.05, 0.0], "change_of_Löwdin_charge_e": 0.04, "size_of_the_Hirshfeld_moment_μB": [0.26, 0.01], "back_bonds_an_atom": {"before": 9.0, "kept": 9.0}, "kept_back_bonds": {"to": "Rh", "length_Å": [2.668, 2.673], "ICOHP_eV": [-1.27, -1.22], "ICOBI": [0.255, 0.233]}}], "broken_back_bonds_in_the_cell": 0, "the_cell's_net_and_summed_absolute_moments_μB": {"before": [8.81, 10.3], "after": [4.19, 6.0], "note": "5.1 of that last sum lies on the held atoms at the slab's back, and not in the modified layer."}}, "levels_eV": {"work_function_before_and_after": {"r²SCAN+rVV10": [5.24, 4.4], "RPBE": [4.99, 4.16], "rev-vdW-DF2": [5.44, 4.45]}, "its_change": {"r²SCAN+rVV10": -0.84, "RPBE": -0.83, "rev-vdW-DF2": -1.0}}, "other_structures": {"others_that_r²SCAN+rVV10_relaxed_to_within_0.01_to_0.2_eV_a_cell": 2, "some_with_other_sites_or_bonds (which needn't be the next lowest)": [{"r²SCAN+rVV10_energy_above_this_one_eV_a_cell": 0.13, "added_atoms": "2 I bonded to 3 Rh, in an hcp hollow; 1 I bonded to 3 Rh, in an fcc hollow. Broken bonds of the surface's own: 0."}, {"r²SCAN+rVV10_energy_above_this_one_eV_a_cell": 0.93, "added_atoms": "3 I bonded to 3 Rh. Broken bonds of the surface's own: 12. New ones: 12."}]}, "structure": {"about": "Relaxed in r²SCAN+rVV10, in Cartesian Å, and without its 36 deepest atoms.", "cell": [[9.279, 0.0, 0.0], [-4.639, 8.036, 0.0], [0.0, 0.0, 28.0]], "added": ["I 6.96 4.02 12.88", "I 2.32 1.34 12.88", "I 2.32 6.70 12.88"], "others": ["Rh 3.90 6.70 10.72", "Rh -0.74 4.02 10.72", "Rh 3.90 1.34 10.72", "Rh -3.11 5.38 10.72", "Rh -3.11 8.01 10.72", "Rh 1.53 2.70 10.72", "Rh 6.17 2.65 10.72", "Rh 6.17 0.03 10.72", "Rh 1.53 5.33 10.72", "Rh -0.77 1.34 10.67", "Rh -0.77 6.70 10.67", "Rh 3.87 4.02 10.67", "Rh 5.41 6.69 8.59", "Rh 5.41 1.34 8.59", "Rh 0.77 4.02 8.59", "Rh -1.55 5.36 8.54", "Rh 3.09 2.68 8.54", "Rh 7.73 0.00 8.54", "Rh -1.55 8.03 8.54", "Rh 7.73 2.68 8.54", "Rh 3.09 5.35 8.54", "Rh 5.41 4.02 8.54", "Rh 0.77 1.34 8.54", "Rh 0.77 6.70 8.54"]}, "notes_on_the_results": {"doubts": ["It's magnetic in r²SCAN+rVV10 (6.0 μB over all atoms) but hardly or not at all in RPBE, so that may be r²SCAN's known excess of magnetism.", "Of the starting surface: It's magnetic in r²SCAN+rVV10 (10.3 μB over all atoms) but hardly or not at all in RPBE, so that may be r²SCAN's known excess of magnetism."]}, "run_times": ["r²SCAN+rVV10 relaxation of the starting surface in our DFT code, with other functionals' single points (60 atoms): 2,460 s on 16 vCPUs (AMD EPYC).", "r²SCAN+rVV10 relaxations of a gas in our DFT code, with other functionals' single points, 6 runs (1 to 4 atoms): 29 to 3,798 s each on 8 vCPUs (AMD EPYC).", "relaxations with the treatment undone, on the learned potential PET-MAD-S (1.6): 22 s on 32 vCPUs (AMD EPYC 9755).", "r²SCAN+rVV10 relaxations of the surfaces that products leave behind, in our DFT code, with other functionals' single points, 2 runs (59 to 62 atoms): 1,596 to 3,173 s each on 32 vCPUs (AMD EPYC).", "basin hopping on the learned potentials PET-MAD-XS and PET-MAD-S (1.6), 2 runs (63 atoms): 631 to 716 s each on 16 vCPUs (AMD EPYC).", "r²SCAN+rVV10 relaxations of a coverage's candidates in our DFT code, with other functionals' single points (63 atoms): 10,630 s on 32 vCPUs (Intel Xeon).", "relaxations with a learned potential, and not DFT, 2 runs (63 atoms): 1 s each on one shared H100."]}